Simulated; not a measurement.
{"title": "CF₄ breaking its C–F bond, on bare RuAl(110)", "sort": "an etchant's dissociation", "process": "chemical etching, by neutral molecules or atoms in a vacuum, with no ions, light or solvent", "equation": "the surface + CF₄(g) → CF₃ (on 2 Ru) + F (on 1 Al and 1 Ru)", "notation": "A star marks an atom that is bound to the rest of the solid, a dot a dangling bond, and (g) one molecule or atom in the gas.", "surface": "bare RuAl(110).", "molecules": ["CF₄, carbon tetrafluoride"], "series": [{"series": "A molecule breaks one of its bonds on a bare surface (the surface: bare RuAl(110))", "what_changes": "the etchant", "here": "CF₄"}, {"series": "A molecule breaks one of its bonds on a bare surface (the etchant: CF₄)", "what_changes": "the surface and its site", "here": "bare RuAl(110)"}], "method": {"slab": "The slab was cut from the bulk crystal, with 4 atomic layers. The lowest 2 are held at the bulk's places. For this record DFT relaxed all but the 32 held atoms of the slab's 64 (Al₃₂Ru₃₂), in a periodic cell of 11.91 by 10.31 Å at 125° (1.00 nm²) that is 25 Å high.", "dft": "Plane-wave PAW DFT, with a cutoff of 570 eV (around which the plane waves fade out), a 3×3 mesh of k-points centred on Γ, Gaussian smearing of 0.2 eV and a dipole correction. Each gas is one molecule in a box, at the same cutoff. Structures were converged on r²SCAN+rVV10's own forces, to 0.03 eV/Å unless a doubt says otherwise, by our optimiser, in which a learned potential only chooses the next point. Each energy is then a single point with a search for lower electronic states, magnetic ones included. The values in rev-vdW-DF2 and RPBE are such single points on r²SCAN+rVV10's structures, and not those methods' own minima or saddles. RPBE has no dispersion term, so can put a state that dispersion binds, as it does a large adsorbed molecule, far too high.", "search": "Paths were searched with the potential PET-MAD (PET-MAD-S 1.6, learned from r²SCAN without spin), with D3(BJ) added. From 6 choices of reacting atoms it relaxed 97 poses with the bonds half made, tried to climb from 18 of them to saddles, and drove the bonds from 10 other starts, and found 15 paths, repeats included. The choices were of these sorts: with only F drawn to Ru; with only F drawn to Al; with F drawn to Ru and C to Ru; with F drawn to Ru and C to Al; with F drawn to Al and C to Ru; with F drawn to Al and C to Al. 5 of the lowest paths were then tried in DFT. The record gives one that runs downhill from the gas if there is one, and otherwise the lowest, preferring those without side reactions. Each saddle has a negative curvature in DFT, and was followed down on both sides. A lower path, or another reaction altogether, may exist. Any barrier between the gas and the path's start wasn't searched for in DFT. Beside those counts, a second search from 40 new starts, with another learned potential, offered DFT no further path. The lowest product was sought from poses of the whole gas, and then by 400 relaxations in another learned potential, with the fragments set down at random sites or as in like cases' products. DFT relaxed 4 of the forms that those searches gave. The times that are listed leave out those searches' runs on the potentials.", "zero_point_terms": "They are harmonic, from the vibrations of 7 atoms at and around the reacting bonds, with all the others held.", "warnings": "The optimiser's points go through the program's interface for dynamics, which can warn of a trajectory's energy whenever the search jumps to an unrelated structure. A real change of electronic state at a given structure shows against its single point, and is then listed as a doubt."}, "known_errors": ["This sort of step hasn't been checked against measurements. Where 17 saddles from the same search were set against experiments, mostly for small molecules on silicon and metals, r²SCAN+rVV10's energy from the gas was off by 0.38 eV on average (70% of their mean size), and too low in 16. In a related check of 14 measured bonds of H, O, Cl and I atoms to metals, r²SCAN+rVV10 overbound by a mean 12% (28% in the four with a halogen), where RPBE erred by 5%.", "In a random 44 steps with a whole barrier, a harder search from another seed moved that by a mean 0.04 eV (3%), and lowered no highest saddle by over 0.05 eV, but in two it found only a barrier 0.3 or 0.5 eV (5 or 48%) higher. Of eight with a partial or stray path, it lowered one by 1.05 eV (75% of those barriers' mean). Of 11 with no barrier, it gave a saddle in one. ", "Energies are electronic ones, extrapolated to no smearing, with no zero-point, thermal or entropy terms and no spin–orbit coupling. They hold for this slab and coverage, and the slab's size wasn't varied for this case."], "doubts": ["Some of these results are doubtful; see the notes after them."], "reacting_bonds": {"mechanism_searched": "One C–F bond parts. The halves were drawn towards open atoms of the surface, but are free to end anywhere, or to part further.", "site_and_mechanism": "with F drawn to Ru and C to Ru", "bonds_to_break": ["F66–C65"], "pairs_that_the_search_drew_together": ["Ru49–F66", "Ru51–C65"]}, "outcome": "One saddle was found on the path.", "values": [{"quantity": "barrier", "definition": "The energy of the saddle less that of the path's start.", "eV": {"r²SCAN+rVV10": 1.55, "rev-vdW-DF2": 1.37, "RPBE": 1.55}, "agreement": "The slab's 2 methods with dispersion span 0.18 eV, or 12% of r²SCAN+rVV10's value.", "zero_point_term_to_add_eV": {"r²SCAN+rVV10": -0.09}}, {"quantity": "saddle's energy from the gas", "definition": "The energy of the saddle less that of the reactants apart. It's negative where the saddle lies below the gas's level.", "eV": {"r²SCAN+rVV10": 1.32, "rev-vdW-DF2": 1.23, "RPBE": 1.71}, "agreement": "The slab's 2 methods with dispersion agree on the sign, and span 0.09 eV, or 7% of r²SCAN+rVV10's value. RPBE, without dispersion, has the same sign as r²SCAN+rVV10.", "zero_point_term_to_add_eV": {"r²SCAN+rVV10": -0.08}}, {"quantity": "reverse barrier", "definition": "The energy of the saddle less that of the path's end.", "eV": {"r²SCAN+rVV10": 2.72, "rev-vdW-DF2": 2.42, "RPBE": 2.02}, "agreement": "The slab's 2 methods with dispersion span 0.30 eV, or 11% of r²SCAN+rVV10's value.", "zero_point_term_to_add_eV": {"r²SCAN+rVV10": 0.0}}, {"quantity": "largest rise", "definition": "Each method's own largest rise from one state to a later one, between the reactants and the products, among the states that it calculated. In r²SCAN+rVV10 it's from the path's start to the saddle.", "eV": {"r²SCAN+rVV10": 1.55, "rev-vdW-DF2": 1.37, "RPBE": 1.71}, "agreement": "The slab's 2 methods with dispersion span 0.18 eV, or 12% of r²SCAN+rVV10's value.", "zero_point_term_to_add_eV": {"r²SCAN+rVV10": -0.09}}, {"quantity": "adsorption energy", "definition": "The energy of the path's start less that of the reactants apart. It's negative where the gas binds, before it reacts. Only places near the reacting sites were searched.", "eV": {"r²SCAN+rVV10": -0.23, "rev-vdW-DF2": -0.14, "RPBE": 0.15}, "agreement": "The slab's 2 methods with dispersion agree on the sign, and span 0.09 eV, or 39% of r²SCAN+rVV10's value. RPBE, without dispersion, has the opposite sign to r²SCAN+rVV10.", "zero_point_term_to_add_eV": {"r²SCAN+rVV10": 0.01}}, {"quantity": "reaction energy", "definition": "The energy of the path's end less that of the reactants apart. It's negative where the step releases energy. The product is the minimum in which this path ends, and may not be the lowest.", "eV": {"r²SCAN+rVV10": -1.4, "rev-vdW-DF2": -1.18, "RPBE": -0.31}, "agreement": "The slab's 2 methods with dispersion agree on the sign, and span 0.22 eV, or 16% of r²SCAN+rVV10's value. RPBE, without dispersion, has the same sign as r²SCAN+rVV10.", "zero_point_term_to_add_eV": {"r²SCAN+rVV10": -0.08}}], "rate_constants": {"about": "log₁₀ of rates in s⁻¹ over one saddle at one site, by harmonic transition-state theory. Each takes its method's energies, and r²SCAN+rVV10's quantum vibrations of the atoms that the zero-point terms cover, with those under 50 cm⁻¹ raised to that. The spread is that of the methods with dispersion. It isn't the whole error, since tunnelling, other paths, anharmonic motion and the other atoms' entropy are left out. None is given where a barrier is too low for the theory, or from a molecule that the method binds by under 3kT. They haven't been checked against measurements, and aren't rates of growth or etching.", "tables": [{"of": "From the gas over the saddle. It's for a free site and an ideal gas at 1 Torr, and holds while adsorbed molecules mostly desorb again. None is given where they would mostly fill the site.", "rates": [{"celsius": 25, "log10_per_second": {"r²SCAN+rVV10": -18.7, "rev-vdW-DF2": -17.2, "RPBE": -25.2}, "spread_in_decades": 1.5}, {"celsius": 250, "log10_per_second": {"r²SCAN+rVV10": -9.0, "rev-vdW-DF2": -8.1, "RPBE": -12.7}, "spread_in_decades": 0.9}, {"celsius": 600, "log10_per_second": {"r²SCAN+rVV10": -3.5, "rev-vdW-DF2": -3.0, "RPBE": -5.7}, "spread_in_decades": 0.5}]}, {"of": "From the path's start over the saddle. The molecule can desorb instead, so this doesn't rank gases by how readily they react.", "rates": [{"celsius": 25, "log10_per_second": {"r²SCAN+rVV10": -12.2, "rev-vdW-DF2": -9.1, "RPBE": null}, "spread_in_decades": 3.1}, {"celsius": 250, "log10_per_second": {"r²SCAN+rVV10": -1.2, "rev-vdW-DF2": null, "RPBE": null}}]}, {"of": "Backwards from the path's end over the saddle.", "rates": [{"celsius": 25, "log10_per_second": {"r²SCAN+rVV10": -32.5, "rev-vdW-DF2": -27.3, "RPBE": -20.5}, "spread_in_decades": 5.2}, {"celsius": 250, "log10_per_second": {"r²SCAN+rVV10": -12.4, "rev-vdW-DF2": -9.5, "RPBE": -5.6}, "spread_in_decades": 2.9}, {"celsius": 600, "log10_per_second": {"r²SCAN+rVV10": -1.8, "rev-vdW-DF2": 0.0, "RPBE": 2.3}, "spread_in_decades": 1.8}]}]}, "notes": ["A separate search over sites and conformers found no product of this equation alone that lies more than 0.05 eV below this path's.", "rev-vdW-DF2's values are less sure, since the program warned of the saddle (unconfirmed state).", "In rev-vdW-DF2 the atoms' moments differ much from r²SCAN+rVV10's in the surface before the step, the path's start, the saddle and the path's end.", "RPBE's values are less sure, since the program warned of the saddle (unconfirmed state).", "In RPBE the atoms' moments differ much from r²SCAN+rVV10's in the surface before the step, the path's start, the saddle and the path's end."], "states": {"about": "All of these are r²SCAN+rVV10's, unless a key names another method. An atom's number is its place in the cell, and a bonded neighbour is any atom within about 1.3 times the sum of the covalent radii, which at a saddle can be a mere contact. Energies count from the surface before the step, with any arriving gas far away. An imaginary wavenumber is from DFT's curvature along a direction that the optimiser's model gave, so its size is a lower limit. Stiff vibrations are the harmonic ones above 1300 cm⁻¹, of the atoms around the reacting bonds alone. Atoms' moments are Hirshfeld's. Where a molecule has no bound empty level, its LUMO is a state of its box. A d band's centre is taken from 10 eV below the Fermi level to 5 eV above. The dipole is the whole cell's, and is positive where its positive end is on top.", "in_order": [{"state": "the surface before the step", "is": "a minimum", "bonded_neighbours_Å": {"Ru49": "Al41 2.57, Al47 2.57, Al63 2.58, Al62 2.58, Al64 2.58, Al57 2.58, Ru36 2.97, Ru33 2.97, Ru51 2.97, Ru55 2.98", "Ru51": "Al41 2.57, Al43 2.57, Al59 2.58, Al58 2.58, Al57 2.58, Al64 2.58, Ru35 2.97, Ru49 2.97, Ru38 2.97, Ru53 2.98"}, "bader_charges_e": {"Ru49": -1.83, "Ru51": -1.83}, "moments_muB": {"cell": 0.06, "Ru49": -0.29, "Ru51": -0.29}, "work_function_eV": 4.83, "d_band_centres_from_the_fermi_level_eV": {"Ru49": -1.2, "Ru51": -1.2}, "cell's_moment_by_method_muB": {"r²SCAN+rVV10": 0.1, "rev-vdW-DF2": 0.0, "RPBE": 0.0}, "dipole_e_Å": 0.0}, {"state": "the arriving gas", "is": "a molecule of CF₄", "lengths_Å": {"F66–C65": 1.32}, "bonded_neighbours_Å": {"C65": "F67 1.32, F66 1.32, F69 1.32, F68 1.32", "F66": "C65 1.32"}, "bader_charges_e": {"C65": 2.66, "F66": -0.66}, "homo_lumo_gap_eV": {"r²SCAN+rVV10": 10.81}}, {"state": "the path's start", "is": "a minimum", "energy_eV": -0.23, "lengths_Å": {"F66–C65": 1.32, "Ru49–F66": 4.58, "Ru51–C65": 5.53}, "bonded_neighbours_Å": {"Ru49": "Al47 2.57, Al64 2.58, Al57 2.58, Al41 2.58, Al63 2.58, Al62 2.58, Ru36 2.97, Ru55 2.97, Ru33 2.98, Ru51 2.98", "Ru51": "Al43 2.57, Al64 2.58, Al57 2.58, Al41 2.58, Al59 2.58, Al58 2.58, Ru38 2.97, Ru53 2.97, Ru35 2.98, Ru49 2.98", "C65": "F68 1.32, F66 1.32, F69 1.33, F67 1.33", "F66": "C65 1.32"}, "bader_charges_e": {"Ru49": -1.83, "Ru51": -1.83, "C65": 2.65, "F66": -0.68, "sum over the atoms from the gas": -0.05}, "moments_muB": {"cell": 0.05, "Ru49": -0.3, "Ru51": -0.3, "C65": 0.0, "F66": 0.0}, "work_function_eV": 4.67, "dipole_e_Å": 0.09}, {"state": "the saddle", "is": "a saddle", "energy_eV": 1.32, "lengths_Å": {"F66–C65": 1.9, "Ru49–F66": 2.96, "Ru51–C65": 4.68}, "imaginary_wavenumber_per_cm": 441, "stiff_vibrations_per_cm": [1302, 1319], "bonded_neighbours_Å": {"Ru49": "Al63 2.54, Al41 2.56, Al57 2.58, Al47 2.58, Al62 2.61, Al64 2.64, Ru51 2.93, Ru36 2.94, Ru33 2.97, Ru55 3.00", "Ru51": "Al59 2.54, Al41 2.56, Al57 2.58, Al43 2.58, Al58 2.62, Al64 2.64, Ru49 2.93, Ru38 2.94, Ru35 2.97, Ru53 3.00", "C65": "F68 1.30, F69 1.30, F67 1.30", "F66": "Al64 1.86"}, "bader_charges_e": {"Ru49": -1.72, "Ru51": -1.71, "C65": 2.27, "F66": -0.77, "sum over the atoms from the gas": -0.5}, "moments_muB": {"cell": 0.2, "Ru49": -0.39, "Ru51": -0.4, "C65": 0.28, "F66": 0.02}, "work_function_eV": 4.37, "dipole_e_Å": 0.25, "other_bonds_since_the_reactants": "Al64–F66 formed"}, {"state": "the path's end", "is": "a minimum", "energy_eV": -1.4, "lengths_Å": {"F66–C65": 3.23, "Ru49–F66": 2.35, "Ru51–C65": 4.82}, "bonded_neighbours_Å": {"Ru49": "F66 2.35, Al63 2.50, Al41 2.57, Al57 2.58, Al47 2.59, Al62 2.65, Al64 2.73, Ru51 2.92, Ru36 2.95, Ru55 2.99, Ru33 3.00", "Ru51": "Al59 2.51, Al41 2.57, Al57 2.59, Al43 2.59, Al58 2.63, Al64 2.73, Ru49 2.92, Ru38 2.94, Ru53 2.99, Ru35 3.00", "C65": "F68 1.35, F67 1.36, F69 1.46, Ru50 2.08", "F66": "Al64 1.77, Ru49 2.35"}, "bader_charges_e": {"Ru49": -1.5, "Ru51": -1.53, "C65": 1.49, "F66": -0.84, "sum over the atoms from the gas": -1.35}, "moments_muB": {"cell": -0.12, "Ru49": -0.44, "Ru51": -0.44, "C65": 0.0, "F66": -0.03}, "work_function_eV": 5.36, "dipole_e_Å": -0.29, "other_bonds_since_the_reactants": "Ru50–C65, Ru56–F69 and Al64–F66 formed"}]}, "structures": {"about": "Positions in Å of the reacting groups and the atoms that hold them, with the vacuum along +z. The minima and saddles are r²SCAN+rVV10's. The slab is periodic in its plane, so two bonded atoms may be printed a cell apart.", "the path's start": "Ru49 2.97 4.21 12.29; Ru50 5.95 0.00 12.30; Ru51 5.96 4.21 12.29; Ru56 2.98 0.00 12.30; Al64 4.47 2.11 12.27; C65 4.47 0.38 15.99; F66 4.47 1.69 15.81; F67 5.56 -0.15 15.43; F68 4.48 0.10 17.28; F69 3.39 -0.15 15.43", "the saddle": "Ru49 3.00 4.24 12.28; Ru50 5.97 -0.04 12.27; Ru51 5.93 4.25 12.28; Ru56 2.96 -0.04 12.27; Al64 4.46 2.05 12.38; C65 4.48 1.34 15.66; F66 4.48 2.52 14.17; F67 5.56 0.63 15.57; F68 4.49 2.15 16.68; F69 3.39 0.64 15.57", "the path's end": "Ru49 3.00 4.26 12.30; Ru50 5.96 -0.07 12.40; Ru51 5.92 4.28 12.30; Ru56 2.96 -0.08 12.35; Al64 4.48 1.96 12.28; C65 5.30 -0.03 14.37; F66 4.40 3.00 13.71; F67 5.55 -1.18 15.05; F68 5.80 0.95 15.14; F69 3.87 0.12 14.55"}, "notes_on_the_results": {"doubts": ["In r²SCAN+rVV10 this slab is slightly lower with weak magnetic moments, which may be an artefact of the functional.", "The program warned of the electronic state or energy of the path's end (unconfirmed state)."]}, "run_times": ["search for the step's paths with the learned potential PET-MAD and D3(BJ) (69 atoms): 1,889 s on 16 vCPUs (AMD EPYC).", "starts for a second search with the learned potential PET-MAD and D3(BJ) (69 atoms): 162 s on 8 vCPUs (Intel Xeon).", "searches for saddles and their ends with a learned potential, and not DFT (69 atoms): 131 s on one shared H100.", "r²SCAN+rVV10 relaxation, with the learned potential PET-MAD choosing the steps, 8 runs (64 to 69 atoms): 144 to 1,970 s each on 16 vCPUs (AMD EPYC 9755, Intel Xeon, Intel Xeon 6975P-C).", "r²SCAN+rVV10 single point, with a search for lower electronic states, 11 runs (64 to 69 atoms): 1,045 to 3,126 s each on 16 vCPUs (AMD EPYC, AMD EPYC 9755, Intel Xeon, Intel Xeon 6975P-C).", "r²SCAN+rVV10 relaxation of a molecule in the DFT code, with the learned potential PET-MAD choosing the steps (5 atoms): 15 s on 8 vCPUs (AMD EPYC).", "r²SCAN+rVV10 single point of a molecule in the DFT code, with a search for lower electronic states (5 atoms): 16 s on 8 vCPUs (AMD EPYC).", "r²SCAN+rVV10 search for saddles and their ends in the DFT code, with the learned potential PET-MAD choosing the steps (69 atoms): 30,379 s on 16 vCPUs (Intel Xeon).", "rev-vdW-DF2 single point of a molecule in the DFT code, with a search for lower electronic states (5 atoms): 10 s on 8 vCPUs (AMD EPYC).", "RPBE single point of a molecule in the DFT code, with a search for lower electronic states (5 atoms): 5 s on 8 vCPUs (AMD EPYC).", "rev-vdW-DF2 single point, with a search for lower electronic states (64 atoms): 321 s on 16 vCPUs (Intel Xeon).", "RPBE single point, with a search for lower electronic states (64 atoms): 513 s on 16 vCPUs (Intel Xeon).", "rev-vdW-DF2 single points on 3 structures in the DFT code, with a search for lower electronic states (69 atoms): 2,011 s on 16 vCPUs (Intel Xeon Platinum 8124M).", "RPBE single points on 3 structures in the DFT code, with a search for lower electronic states (69 atoms): 647 s on 16 vCPUs (AMD EPYC).", "r²SCAN+rVV10 force constants by finite differences in the DFT code, 4 runs (64 to 69 atoms): 449 to 6,978 s each on 16 vCPUs (Intel Xeon, Intel Xeon 6975P-C).", "r²SCAN+rVV10 force constants by finite differences in the DFT code (5 atoms): 65 s on 8 vCPUs (AMD EPYC)."]}